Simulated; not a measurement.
{"formula": "GeSbSe", "space_group": "Pnna", "property": "lattice thermal conductivity", "of": {"temperature_K": 300}, "method": {"name": "the phonons' Boltzmann equation with three-phonon, four-phonon and isotope scattering, and wave-like tunnelling between branches, on forces from r²SCAN+rVV10", "program": "The DFT code, phono3py 4.13 and FourPhonon 1.3, with our own scripts for the force constants", "known_error": "In our test of r²SCAN+rVV10 near 300 K on 14 crystals of layers or chains, and none of molecules, it was typically a factor of 1.4 from the measured value, and mostly too high."}, "notes": ["The crystal is taken as perfectly ordered, and any mixing of its elements on one kind of site, as in a solid solution, would usually lower the conductivity, and greatly if their masses differ widely.", "The conductivity is a mean over directions, for the perfect lattice as it is at 0 K, whether or not that survives to this temperature.", "The force constants were fitted to the forces in 58 randomly displaced supercells, with Born charges found by perturbation theory with r²SCAN.", "Across weak bonds the value is the least sure: in three layered crystals, other random supercells moved it by 11 to 24%, and the ratio of the best direction to the worst by up to 37%.", "The strongest bonds set the cubic forces' share, which says little of a loosely held atom.", "The carriers' medians are weighted by the heat that each mode carries, and that of the free path needn't be the product of the other two. These medians follow whichever modes still carry the heat, so more scattering can raise them.", "The carriers' speed along a direction is only its part that way, and the figures that name no direction are of the mean.", "Branches are counted from the lowest at each wavevector.", "The phonons' mesh has 275 wavevectors, and a listed mode's share of the heat is that of all its equivalent wavevectors together. The modes nearest Γ also stand for the longer waves that the mesh misses, so their shares, and those of the lowest frequencies, depend on the mesh.", "Tunnelling between branches is in the conductivity, and is left out of the shares of the heat and of the medians.", "An element's sites are numbered in the order in which the structure lists them.", "Wavevectors q are in the reciprocal axes of the conventional cell.", "The values leave out spin–orbit coupling.", "The remaining notes are on the crystal's structure and ground state.", "The gap in r²SCAN+rVV10 is typically 20 to 30% too narrow, by our tests."], "caution": "Some of these results are doubtful; see the notes after them.", "structure": {"cell": {"a": 5.364, "b": 10.746, "c": 12.353}, "sites": [["Ge", "4c", 0.25, 0, 0.2419], ["Ge", "4d", 0.68, 0.25, 0.25], ["Sb", "8e", 0.0741, 0.5995, 0.8819], ["Se", "8e", 0.075, 0.6464, 0.3803]], "relaxed_in": "r²SCAN+rVV10", "starting_structure": "a guess, made by putting other elements into another crystal's structure, and relaxing or resizing it with learned potentials"}, "values": {"conductivity_W_per_m_K": 1.9, "conductivity_by_axis_W_per_m_K": {"a": 2.5, "b": 2.8, "c": 0.56}, "isotopically_pure_conductivity_W_per_m_K": 2.0, "conductivity_in_100_nm_grains_W_per_m_K": 1.2, "conductivity_by_axis_within_one_100_nm_grain_W_per_m_K": {"a": 1.5, "b": 1.8, "c": 0.29}, "frequency_below_which_heat_is_carried_in_100_nm_grains_cm-1": {"50%": 33, "90%": 97}, "percent_of_heat_by_the_lowest_three_branches_in_100_nm_grains": 41, "lattice_thermal_diffusivity_mm2_per_s": 1.5, "isochoric_heat_capacity_MJ_per_m3_K": 1.33, "heat_carriers": {"median_free_path_nm": 62, "median_speed_km_per_s": 1.4, "median_lifetime_ps": 34, "percent_of_heat_capacity_that_carries_half_the_heat": 0.6}, "heat_carriers_along_the_best_direction": {"median_speed_km_per_s": 1.3, "median_lifetime_ps": 29, "percent_of_heat_capacity_that_carries_half_the_heat": 0.45}, "heat_carriers_along_the_worst_direction": {"median_speed_km_per_s": 0.97, "median_lifetime_ps": 84, "percent_of_heat_capacity_that_carries_half_the_heat": 0.09}, "frequency_below_which_heat_is_carried_cm-1": {"50%": 22, "90%": 88}, "percent_of_heat_by_frequency_cm-1": {"0 to 20": 39, "20 to 40": 38, "40 to 60": 7, "60 to 80": 5, "80 to 100": 6, "100 to 120": 3, "over 120": 3}, "percent_of_heat_by_branch": {"1": 12, "2": 25, "3": 22, "4": 2, "5": 2, "6": 7, "7 to 72": 29}, "modes_that_carry_the_most_heat": [{"branch": 3, "at": "q = (1/11, 0, 0)", "equivalent_wavevectors": 2, "frequency_cm-1": 18, "speed_km_per_s": 3.1, "lifetime_ps": 130, "percent_of_heat": 5.1}, {"branch": 3, "at": "q = (0, 1/5, 0)", "equivalent_wavevectors": 2, "frequency_cm-1": 21, "speed_km_per_s": 3.1, "lifetime_ps": 85, "percent_of_heat": 4.0}, {"branch": 2, "at": "q = (1/11, 1/5, 0)", "equivalent_wavevectors": 4, "frequency_cm-1": 13, "speed_km_per_s": 1.6, "lifetime_ps": 200, "percent_of_heat": 3.6}, {"branch": 3, "at": "q = (0, 1/5, 1/5)", "equivalent_wavevectors": 4, "frequency_cm-1": 22, "speed_km_per_s": 2.7, "lifetime_ps": 61, "percent_of_heat": 3.4}, {"branch": 2, "at": "q = (1/11, 1/5, 1/5)", "equivalent_wavevectors": 8, "frequency_cm-1": 14, "speed_km_per_s": 1.4, "lifetime_ps": 120, "percent_of_heat": 3.2}, {"branch": 3, "at": "q = (1/11, 0, 1/5)", "equivalent_wavevectors": 4, "frequency_cm-1": 20, "speed_km_per_s": 2.5, "lifetime_ps": 62, "percent_of_heat": 2.7}, {"branch": 2, "at": "q = (1/11, 0, 1/5)", "equivalent_wavevectors": 4, "frequency_cm-1": 15, "speed_km_per_s": 2.1, "lifetime_ps": 71, "percent_of_heat": 2.2}, {"branch": 2, "at": "q = (1/11, 0, 0)", "equivalent_wavevectors": 2, "frequency_cm-1": 14, "speed_km_per_s": 2.3, "lifetime_ps": 100, "percent_of_heat": 2.2}], "heat_capacity_weighted_anharmonic_linewidth_percent_of_frequency": 1.2, "cubic_forces_at_classical_thermal_displacements_percent_of_harmonic": 17, "four_phonon_percent_of_heat_carrying_phonons_scattering": 13, "tunnelling_percent_of_conductivity": 5}, "ground_state": {"method": "r²SCAN+rVV10", "program": "dft", "energy_above_hull_meV_per_atom": 14, "magnetic_order": "none"}, "notes_on_the_results": {"notes": ["The conductivity would be 16% higher without four-phonon scattering, and 1% lower in the relaxation-time approximation.", "Our own correction for the longest sound waves, which phono3py's mesh samples poorly, gives 15% of the conductivity.", "The grains' walls are taken to scatter every phonon. The conductivity in grains includes 0.09 W/(m K) of tunnelling, which was calculated again with the walls' scattering added to the modes' widths. The values by axis within one grain include tunnelling.", "Tunnelling isn't calculated again for the mean values without four-phonon scattering and with one isotope of each element, but is held at 0.09 W/(m K).", "By the fitted force constants, the lowest optical mode at Γ is 23 cm⁻¹, moving the atoms mostly along b, with 43% of its kinetic energy on Se, 30% on Ge (16% on Ge2 and 13% on Ge1) and 27% on Sb; and the lowest mode of the waves that double the cell, at q = (0, 0, 1/2), is 12 cm⁻¹, with 45% of its kinetic energy on Sb, 28% on Se and 27% on Ge (13% on Ge2 and 13% on Ge1). Under 40 cm⁻¹ the fit can be off by tens of cm⁻¹, and can hide a weak instability. A mode can be low because its atoms are heavy, so these shares needn't show which atom is held most loosely.", "In its harmonic spectrum, by frozen waves, a mode at Γ or on the zone's boundary is too soft, beside the calculation's noise, to be sure of its frequency or that it's real."]}, "run_times": {"this_property": ["Drawing of randomly displaced supercells: 1 s on 4 vCPUs (AMD EPYC).", "r²SCAN+rVV10 single point, 62 runs: from 21 s (72 atoms, 3 k-points) to 2.9 min (120 atoms, 2×2×2 k-mesh) on 16 vCPUs, summing to 57 min.", "r²SCAN DFPT permittivity and Born charges with their ground state (24 atoms, 32 k-points, further k-points of its own for the field's response): 4.8 min on 16 vCPUs (Intel Xeon).", "phono3py and FourPhonon, phonon Boltzmann transport with three-phonon scattering and randomly sampled four-phonon processes, after a fit of force constants to given forces (24 atoms, 275 three-phonon q-points): 3.4 min on 16 vCPUs (AMD EPYC).", "Together these used 17 vCPU-hours."]}}